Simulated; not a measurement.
{"formula": "VWMoRu", "space_group": "F-43m", "property": "optical response and colour of a metal", "method": {"name": "r²SCAN", "program": "dft", "known_error": "In our tests on 21 metals, its reflectance near 633 nm missed the measured one by 4 percentage points in the median, but by 19 to 28 in copper, TiN and AuAl₂, and in an earlier test by 38 in VN."}, "notes": ["The spectrum is that of independent particles, without local fields or spin–orbit coupling. The free electrons' damping isn't calculated, but taken as 0.1 eV. The transitions between bands are smeared by 0.1 eV, and their lifetimes, which would smooth peaks and dips, are left out.", "A reflectance is a flat surface's at normal incidence, and the colour is that of its mirror reflection in daylight. They and ε are means over polarisations. The film is free-standing and has that mean ε, and the sunlight is AM1.5G. The sphere is far smaller than the wavelength, and a value for a range is a mean over photon energy. The dip is the lowest clear local minimum from 390 to 750 nm, and its place is only rough.", "These are the figures of the magnetic order that is given, and can change much with that order. The plasma energy and colour can be far off if the moments are false.", "The lowest plasmon is taken as the first energy at which ε₁ rises through zero with an ε₂ under 2, or under 5 if that zero is sharp. The strongest peak of energy loss can lie far higher. Over 8 eV ε₁ often grazes zero, so the plasmon can be many eV wide, and another zero could have counted. Its energy hasn't been tested against measurement."], "caution": "The crystal's structure or ground state is in some doubt; see the notes after the results.", "structure": {"cell": {"a": 6.161}, "sites": [["V", "4a", 0, 0, 0], ["W", "4b", 0.5, 0.5, 0.5], ["Mo", "4c", 0.25, 0.25, 0.25], ["Ru", "4d", 0.75, 0.75, 0.75]], "relaxed_in": "r²SCAN", "starting_structure": "a calculated one from the Alexandria database"}, "values": {"unscreened_plasma_energy_of_free_electrons_eV": 5.52, "lowest_plasmon_eV": 10.7, "interband_onset_eV": null, "reflectance_percent": {"450 nm": 62, "550 nm": 62, "633 nm": 60, "650 nm": 59}, "permittivity_at_633_nm": {"ε1": 8.4, "ε2": 36}, "dip_in_reflectance": {"wavelength_nm": 670, "reflectance_percent": 59}, "interband_ε2": {"0.5 eV": 74, "0.75 eV": 66, "1 eV": 35, "1.25 eV": 34, "1.5 eV": 48, "2 eV": 36, "3 eV": 31, "5 eV": 17}, "colour_CIELAB": {"L*": 83, "a*": -1, "b*": -1, "C*": 1}, "sunlight_absorbed_by_an_opaque_piece_percent": 35, "daylight_through_a_10_nm_film_percent": 11, "absorption_of_a_small_sphere_in_water_um2_per_um3": {"400 to 700 nm": 7.5, "700 to 1350 nm": 3.5}, "mean_interband_ε2_from_800_to_2500_nm": 47}, "ground_state": {"method": "r²SCAN", "program": "dft", "energy_above_hull_meV_per_atom": 90, "magnetic_order": "ferromagnetic"}, "notes_on_the_results": {"notes": ["The mean ε₁ first rises through zero at 1.13 eV, but with an ε₂ of 32 that is too damped to count as a plasmon. The lowest zero that is sharp, or has little loss, is the plasmon at 10.70 eV.", "Up to 8 eV, the mean ε₂ of the transitions between bands has a local peak of 54 at 1.4 eV. It is already over 1 at 0.3 eV, the lowest energy that is looked at, so no onset is given. A clear window, in which it stays under 1 just above the plasmon, is looked for only where the plasmon lies under 5 eV.", "The absorption of a small sphere of it in water has no strong, clear peak between 0.5 and 5 eV, but rises to 29 μm² per μm³ by 5 eV. The sphere's plasmon needs ε₁ near −3.5 and a small ε₂.", "The remaining notes are on the crystal's structure and ground state.", "DFT often gives a metal weak moments that the real one lacks, so this one's may not be real."]}, "run_times": {"this_property": ["r²SCAN single point with independent-particle optics (4 atoms, 15×15×15 k-mesh, 70 bands, k·p interpolation between the k-points, spin-polarised): 56 s on 4 vCPUs (AMD EPYC)."]}}